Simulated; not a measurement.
{"formula": "Ba4AlSn3", "space_group": "Pmm2", "property": "Bader charges", "method": {"name": "r²SCAN, with Bader's analysis of the density", "program": "our DFT code", "known_error": "In our tests on over 100 crystals, our DFT code's and VASP's mean charges of an element differed by 0.01 e in the median, and by about 0.3 e at most, in perchlorates, where our DFT code's match a calculation with all the electrons."}, "notes": ["Sites are numbered by element in the order of the structure's list, and are given only where an element's atoms differ by 0.05 e or more.", "A Bader charge is not an oxidation state: in a salt it's usually smaller, and in an alloy it also counts how the atoms share the space.", "Our own script averages the atoms' charges, and gives any maximum of the density on a bond between two like atoms of a non-metal or metalloid to those atoms.", "The values leave out spin–orbit coupling."], "caution": "Some of these results are doubtful; see the notes after them.", "structure": {"cell": {"a": 4.671, "b": 5.317, "c": 12.749}, "sites": [["Ba", "1a", 0, 0, 0], ["Ba", "1b", 0, 0.5, 0.4981], ["Ba", "1c", 0.5, 0, 0.2725], ["Ba", "1d", 0.5, 0.5, 0.7721], ["Al", "1a", 0, 0, 0.6997], ["Sn", "1b", 0, 0.5, 0.2077], ["Sn", "1c", 0.5, 0, 0.569], ["Sn", "1d", 0.5, 0.5, 0.065]], "relaxed_in": "r²SCAN", "starting_structure": "a calculated one from the Alexandria database"}, "values": {"mean_charges_e": null}, "ground_state": {"method": "r²SCAN", "program": "our DFT code", "energy_above_hull_meV_per_atom": 42, "magnetic_order": "ferromagnetic", "kind_of_order_is_decided_in_this_method": false}, "notes_on_the_results": {"notes": ["A run for this analysis departs from the ground state's: a moment differs by 0.58 μB. So one of the two isn't converged, or they are in different states. For that reason its figures, which follow, don't count as the crystal's values.", "Bader charges, in e, as each element's mean: Ba +1.18, Al −0.61 and Sn −1.37.", "Where an element's atoms differ, their charges by site are: Sn1 −1.17, Sn2 −1.79 and Sn3 −1.16.", "The atoms' regions have mean volumes, in Å³, of: Ba 33.3, Al 39.6 and Sn 47.9.", "The remaining notes are on the crystal's structure and ground state.", "The magnetic order is undecided, since no order with opposed spins was tried. DFT often gives a metal weak moments that the real one lacks, so this one's may not be real."]}, "run_times": {"this_property": ["Our DFT code, r²SCAN single point with Bader charges, 2 runs (8 atoms, 288 k-points, spin-polarised): 65 to 72 s each on 16 vCPUs (AMD EPYC)."]}}